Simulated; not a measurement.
{"material": "amorphous In₅₀Sn₅₀ oxide", "family": "amorphous oxide semiconductors", "design": {"base": "Sn", "second": "In", "second_percent": 50, "third": null, "third_percent": 0, "fourth": null, "fourth_percent": 0}, "nominal_atomic_percent": {"In": 18.18, "O": 63.64, "Sn": 18.18}, "method": "One cell of this glass, which learned potentials quenched from the melt and DFT then relaxed. One cell's values scatter about the glass's. Springs kept the hot anions from pairing. So fast a quench leaves more disorder than a real glass has, and the composition may really crystallise or unmix. VASP then calculated the cells in r²SCAN+rVV10 at one k-point, without spin. A cell counts as relaxed if no force is over 0.15 eV/Å. A learned potential proposes how the ions follow a strain or a field, and directions in which it slides are pinned. That can leave one cell's modulus a fifth too high. The moduli are Voigt's averages, an upper bound. Neighbours are counted within 1.32 times the cation's usual distance to its three nearest anions, and their means are over the cations. The mean bond length averages each kind of bond's median. The formation energy is from the elements' crystals and molecules, whose runs had their own cutoff and k-meshes, with no correction. The electrons' responses are plain r²SCAN's. The spectrum is of independent electrons on a finer mesh, with the empty bands raised by HSE06's shift. Tauc's line is fitted where α is 30,000 to 200,000 per cm, and no gap is given where it ends well below the cells' lowest transitions. The index is at 633 nm, from ε∞ in a finite field, with that spectrum's dispersion.", "check_against_measurements": {"summary": "Against measurements on dense films and bulk glasses of oxides and oxynitrides, this method's mean error, and its root-mean-square error in a change, were: density 1% low and 5% (45 cases); Young's modulus 18% low and 21% (29 cases); index 1% high and 3% (34 cases); dielectric constant κ 3% low and 37% (76 cases); Tauc gap 13% low and 23% (31 cases, and 1 with no value). Over amorphous materials of all sorts, they were 1% high and 2% for 50 bond lengths, and 1% high and 13% for 53 coordination numbers. No formation energy or thermal conductivity was compared.", "properties": {"density": {"bar": "met", "least_change_taken_as_resolved": "12%"}, "Young's modulus": {"bar": "missed, with an error in a change of 21% (23% among films), against a bar of 11% and 64% for predicting no change", "least_change_taken_as_resolved": "26%"}, "refractive index": {"bar": "missed, with an error in a change of 4.1% among films, against a bar of 3.5% and 19% for predicting no change", "least_change_taken_as_resolved": "7%"}, "dielectric constant κ": {"bar": "missed, with an error in a change of 37% (45% among films), against a bar of 15% and 90% for predicting no change", "least_change_taken_as_resolved": "57%"}, "mean bond length": {"bar": "missed, with an error in a change of 2.7% among films, against a bar of 2% and 22% for predicting no change", "least_change_taken_as_resolved": "4%"}, "mean coordination number": {"bar": "missed, with an error in a change of 13% (15% among films), against a bar of 10% and 69% for predicting no change", "least_change_taken_as_resolved": "17%"}}}, "atoms_in_the_cell": {"In": 18, "O": 63, "Sn": 18}, "density_g_per_cm3": 6.669, "youngs_modulus_gpa": 104.197, "mean_coordination": 5.722, "mean_bond_length_angstrom": 2.105, "formation_energy_ev_per_atom": -1.753, "bulk_modulus_gpa": 97.724, "shear_modulus_gpa": 39.4, "failures": [], "structure_from_the_learned_potential": {"cubic_cell_side_angstrom": 10.926, "positions_angstrom": {"In": [[2.728, 3.61, 4.329], [5.208, 1.669, 4.71], [10.033, 10.528, 2.674], [4.853, 9.798, 2.245], [7.968, 3.691, 6.543], [10.144, 2.619, 0.614], [6.839, 6.719, 7.727], [10.214, 2.723, 4.137], [10.406, 10.615, 5.747], [6.778, 0.795, 7.587], [9.885, 5.53, 9.301], [10.127, 5.549, 1.568], [4.488, 3.782, 1.38], [5.16, 6.63, 10.903], [2.68, 1.3, 7.219], [10.84, 8.359, 0.582], [2.27, 7.203, 9.094], [0.924, 0.072, 10.076]], "O": [[6.579, 2.243, 6.132], [3.978, 8.015, 8.45], [8.785, 10.758, 4.365], [3.295, 8.293, 2.782], [0.741, 6.944, 1.879], [2.681, 0.334, 9.066], [8.586, 8.067, 4.724], [9.081, 9.64, 10.098], [5.135, 4.032, 4.361], [3.736, 2.633, 10.684], [1.296, 2.815, 8.131], [8.315, 3.55, 4.44], [4.473, 2.299, 8.13], [3.753, 8.001, 5.463], [8.917, 8.785, 1.826], [6.558, 3.261, 1.907], [8.698, 4.092, 10.617], [6.323, 8.404, 6.647], [3.695, 0.051, 0.805], [10.425, 3.724, 2.326], [0.75, 6.081, 8.218], [8.011, 5.755, 6.224], [0.234, 4.381, 10.552], [9.908, 4.077, 7.633], [0.029, 0.041, 7.869], [0.565, 9.601, 4.221], [0.121, 5.839, 5.427], [5.81, 0.763, 2.987], [0.653, 10.242, 1.15], [0.91, 3.323, 5.244], [5.362, 10.613, 8.636], [6.362, 7.795, 1.343], [6.256, 6.371, 4.103], [3.155, 7.299, 0.089], [3.258, 10.798, 3.446], [3.375, 2.508, 2.692], [8.085, 2.261, 8.384], [6.564, 4.461, 8.15], [2.959, 4.624, 6.377], [6.353, 9.129, 3.657], [0.468, 1.204, 3.181], [3.349, 1.966, 5.446], [8.919, 1.203, 1.674], [9.854, 1.736, 6.086], [5.558, 4.62, 10.544], [10.184, 1.372, 9.91], [3.104, 5.004, 9.167], [2.817, 10.212, 6.35], [8.285, 5.831, 2.584], [6.472, 10.32, 0.756], [0.675, 8.777, 9.547], [10.62, 8.639, 6.587], [6.648, 7.508, 9.682], [9.518, 6.831, 10.918], [5.09, 5.896, 6.821], [6.305, 1.736, 10.539], [9.029, 7.227, 8.105], [5.662, 10.73, 5.896], [1.326, 1.896, 0.461], [4.716, 5.799, 1.913], [8.363, 10.239, 7.109], [2.466, 4.622, 1.154], [2.811, 5.686, 3.876]], "Sn": [[9.847, 9.171, 8.339], [2.745, 6.489, 1.947], [6.92, 4.539, 3.447], [2.22, 0.966, 2.078], [4.414, 4.286, 7.821], [2.498, 9.26, 4.466], [4.396, 0.885, 9.982], [2.064, 3.673, 10.348], [7.024, 3.486, 9.842], [7.508, 7.627, 3.026], [7.586, 8.757, 0.079], [9.616, 6.951, 6.049], [7.336, 9.644, 5.345], [10.194, 2.026, 8.052], [4.514, 9.272, 7.063], [6.974, 1.241, 1.506], [4.442, 6.138, 4.956], [0.95, 4.609, 6.804]]}}, "structure_relaxed_by_dft": {"cubic_cell_side_angstrom": 10.907, "positions_angstrom": {"In": [[2.701, 3.598, 4.316], [5.175, 1.651, 4.688], [10.019, 10.504, 2.671], [4.857, 9.768, 2.241], [7.952, 3.682, 6.521], [10.137, 2.611, 0.618], [6.824, 6.7, 7.708], [10.183, 2.716, 4.126], [10.404, 10.612, 5.726], [6.745, 0.813, 7.576], [9.86, 5.527, 9.282], [10.1, 5.54, 1.561], [4.482, 3.776, 1.392], [5.147, 6.628, 10.881], [2.652, 1.289, 7.211], [10.834, 8.349, 0.578], [2.271, 7.188, 9.077], [0.92, 0.072, 10.054]], "O": [[6.522, 2.274, 6.128], [3.991, 7.987, 8.442], [8.77, 10.752, 4.36], [3.29, 8.281, 2.778], [0.731, 6.933, 1.88], [2.678, 0.332, 9.056], [8.584, 8.061, 4.708], [9.077, 9.634, 10.077], [5.104, 4.031, 4.327], [3.738, 2.622, 10.675], [1.292, 2.815, 8.135], [8.29, 3.54, 4.421], [4.476, 2.279, 8.124], [3.748, 7.977, 5.461], [8.91, 8.773, 1.824], [6.556, 3.245, 1.903], [8.685, 4.089, 10.608], [6.321, 8.389, 6.632], [3.694, 0.031, 0.805], [10.413, 3.72, 2.329], [0.747, 6.078, 8.206], [8.004, 5.742, 6.202], [0.235, 4.382, 10.531], [9.886, 4.076, 7.626], [0.052, 0.059, 7.844], [0.565, 9.571, 4.2], [0.124, 5.831, 5.414], [5.814, 0.748, 2.977], [0.676, 10.232, 1.156], [0.891, 3.306, 5.246], [5.353, 10.578, 8.627], [6.354, 7.78, 1.343], [6.254, 6.365, 4.1], [3.134, 7.284, 0.09], [3.264, 10.781, 3.458], [3.367, 2.487, 2.69], [8.066, 2.258, 8.376], [6.557, 4.463, 8.148], [2.944, 4.614, 6.366], [6.336, 9.109, 3.662], [0.472, 1.198, 3.191], [3.334, 1.973, 5.455], [8.914, 1.2, 1.684], [9.809, 1.744, 6.076], [5.557, 4.621, 10.551], [10.151, 1.363, 9.896], [3.115, 4.995, 9.142], [2.804, 10.186, 6.346], [8.264, 5.818, 2.565], [6.479, 10.298, 0.74], [0.676, 8.763, 9.52], [10.615, 8.636, 6.562], [6.641, 7.501, 9.658], [9.491, 6.834, 10.895], [5.092, 5.865, 6.779], [6.294, 1.729, 10.519], [9.015, 7.228, 8.088], [5.644, 10.717, 5.883], [1.323, 1.892, 0.458], [4.703, 5.8, 1.923], [8.35, 10.234, 7.109], [2.459, 4.613, 1.151], [2.778, 5.68, 3.872]], "Sn": [[9.834, 9.164, 8.314], [2.731, 6.478, 1.948], [6.901, 4.533, 3.432], [2.213, 0.943, 2.072], [4.41, 4.261, 7.786], [2.498, 9.238, 4.463], [4.391, 0.87, 9.968], [2.068, 3.664, 10.324], [7.01, 3.485, 9.835], [7.498, 7.615, 3.022], [7.591, 8.729, 0.076], [9.603, 6.947, 6.037], [7.328, 9.636, 5.34], [10.166, 2.025, 8.041], [4.513, 9.255, 7.055], [6.97, 1.232, 1.495], [4.433, 6.123, 4.922], [0.942, 4.604, 6.797]]}}, "run_times": ["melt and quench on the learned potential PET-MAD-S 1.6 (99 atoms): 2,568 s on 16 vCPUs (Intel Xeon).", "r²SCAN+rVV10 relaxation in VASP, 6 runs (99 atoms): 443 to 824 s each on 16 vCPUs (AMD EPYC, Intel Xeon).", "r²SCAN response to a field in VASP, 4 runs (99 atoms): 1,571 to 3,548 s each on 16 vCPUs (AMD EPYC, Intel Xeon).", "r²SCAN+rVV10 force constants in VASP, 4 runs (99 atoms): 735 to 1,590 s each on 16 vCPUs (AMD EPYC, Intel Xeon).", "r²SCAN+rVV10 elastic constants in VASP, 6 runs (99 atoms): 1,130 to 2,196 s each on 16 vCPUs (AMD EPYC, Intel Xeon).", "HSE06 levels in VASP, 4 runs (99 atoms): 212 to 266 s each on 16 vCPUs (AMD EPYC, Intel Xeon).", "r²SCAN optical spectrum in VASP, 4 runs (99 atoms): 1,268 to 2,142 s each on 16 vCPUs (AMD EPYC, Intel Xeon).", "melt and quench on the learned potential PET-MAD-S 1.6 (with VASP's single points, to correct its pressure), 5 runs (99 atoms): 3,152 to 8,087 s each on 16 vCPUs (AMD EPYC)."]}